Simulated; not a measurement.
{"formula": "CaV2(P2O7)2", "space_group": "P-1", "property": "band gap", "method": {"name": "HSE06, without phonons or spin–orbit coupling", "program": "dft", "known_error": "In our tests on seven magnetic oxides of Ti or V, HSE06's gap was 0.9 to 2.2 eV wider than the measured one."}, "notes": ["Excitations within a partly filled d shell can absorb light far below this gap.", "Coordinates of k are in the reciprocal axes of the conventional cell.", "The remaining notes are on the crystal's structure and ground state.", "r²SCAN+U can choose the wrong magnetic order, or give one to a crystal that really has none."], "caution": "The crystal's structure or ground state is in some doubt; see the notes after the results.", "values": {"band_gap_eV": 3.14, "gap_type": "direct", "valence_top_at": "zone-boundary point k = (0.5, 0.5, 0)", "conduction_bottom_at": "zone-boundary point k = (0.5, 0.5, 0)", "least_direct_gap_eV": 3.14, "sizes_of_the_largest_moments_within_atomic_spheres_μB": {"V": 1.54}}, "structure": {"cell": {"a": 4.793, "b": 7.057, "c": 7.834, "alpha": 89.27, "beta": 87.98, "gamma": 72.95}, "sites": [["Ca", "1a", 0, 0, 0], ["V", "1b", 0, 0, 0.5], ["V", "1e", 0.5, 0.5, 0], ["P", "2i", 0.0318, 0.3848, 0.2478], ["P", "2i", 0.3855, 0.2145, 0.7142], ["O", "2i", 0.0828, 0.2138, 0.3686], ["O", "2i", 0.1106, 0.661, 0.9147], ["O", "2i", 0.1808, 0.0836, 0.7243], ["O", "2i", 0.1973, 0.4336, 0.662], ["O", "2i", 0.307, 0.4416, 0.2074], ["O", "2i", 0.3859, 0.8365, 0.4265], ["O", "2i", 0.5047, 0.2255, 0.8929]], "relaxed_in": "r²SCAN+U (U = 1 eV on V)", "starting_structure": "a guess, made by putting other elements into another crystal's structure, and relaxing or resizing it with learned potentials"}, "ground_state": {"method": "r²SCAN+U", "program": "dft", "energy_above_hull_meV_per_atom": 0, "band_gap_eV": 1.48, "magnetic_order": "ferromagnetic", "kind_of_order_is_decided_in_this_method": false}, "notes_on_the_results": {"notes": ["Both edges belong to the majority spin.", "The remaining notes are on the crystal's structure and ground state.", "The magnetic order is undecided, since the lowest states are too close to rank with confidence.", "The gap depends on the order: in r²SCAN+U and on the same k-points, another state, with opposed spins and no net moment, has a gap that is 0.08 eV wider."]}, "run_times": {"this_property": ["HSE06 single point with band energies (21 atoms, 32 k-points, bands at 7 k-points, spin-polarised): 94 s on 16 vCPUs (AMD EPYC)."]}}